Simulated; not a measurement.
{"formula": "Cu2ZnGeSe4", "space_group": "I-42m", "property": "surface energy and work function", "of": {"face": "(1 1 0)", "terminations": ["Cu2Se2, with ZnGeSe2 at 1.97 Å beneath it as cut", "ZnGeSe2, with Cu2Se2 at 1.97 Å beneath it as cut"]}, "method": {"name": "r²SCAN on a slab", "program": "dft", "known_error": "In our r²SCAN tests, work functions were 0.2 eV too low on average and up to 0.7 (37 faces of 16 crystals), and five elements' mean surface energies within 21% of measurement; compounds' are untested."}, "notes": ["The surface stress is rough: in our test on one face of a metal, it went from 0.8 to 1.9 N/m with the mesh and the thickness.", "The cut breaks 4.5 Cu–Se (2.39 Å), 2.3 Ge–Se (2.41 Å) and 2.3 Zn–Se (2.48 Å) bonds per nm², for the two new faces together.", "The slab's two sides differ, so its energy and stress are their means, and any pair of numbers is in the order of the terminations.", "The slab is bare and stoichiometric. A learned potential (PET-OMat) chose its cut and starting positions, from which r²SCAN relaxed it, with its middle held. A reconstruction may have been missed, and no other thickness was tried.", "The remaining notes are on the crystal's structure and ground state.", "r²SCAN puts Cu's and Ag's filled d levels too high, so such a compound's gap is typically 0.6 to 1.1 eV too narrow, and can close."], "structure": {"cell": {"a": 5.578, "c": 11.192}, "sites": [["Cu", "4d", 0, 0.5, 0.25], ["Zn", "2a", 0, 0, 0], ["Ge", "2b", 0, 0, 0.5], ["Se", "8i", 0.245, 0.245, 0.3709]], "relaxed_in": "r²SCAN", "starting_structure": "a calculated one from the Materials Project", "slab": {"atoms": 24, "thickness_A": 11.8, "surface_cell": {"a": 6.85, "b": 6.85, "gamma": 109.6}}}, "values": {"mean_surface_energy_J_per_m2": 0.48, "work_function_eV": [5.56, 5.42], "mean_tensile_surface_stress_averaged_over_directions_N_per_m": 0.7, "outer_atoms_move_out_from_slab_middle_A": [{"Se": {"least": 0.04, "greatest": 0.21}, "Cu": -0.51}, {"Se": 0.11, "Zn": -0.48, "Ge": 0.2}]}, "ground_state": {"method": "r²SCAN", "program": "dft", "energy_above_hull_meV_per_atom": 8, "magnetic_order": "none"}, "run_times": {"this_property": ["The learned potential PET-OMat, first guess at the structure, which DFT may not use (8 atoms): 11 s on 4 vCPUs (Intel Xeon).", "The learned potential PET-OMat, screening and relaxations of candidate slabs, 3 runs (at most 112 atoms): from 23 s (1 face) to 2.8 min (13 faces) on 16 vCPUs, summing to 4.1 min.", "r²SCAN relaxation in a fixed cell, 4 runs (cell with vacuum): from 1.9 min (24 atoms, 36 k-points, 4 steps) to 28 min (48 atoms, 24 k-points, 7 steps) on 16 vCPUs (AMD EPYC), summing to 43 min.", "r²SCAN single point, 6 runs: from 44 s (24 atoms, 64 k-points, cell with vacuum) to 32 min (48 atoms, 48 k-points, cell with vacuum) on 16 vCPUs, summing to 44 min.", "r²SCAN single point, 2 runs (8 atoms): 3.2 min (1,200 k-points) and 3.3 min (1,088 k-points) on 4 vCPUs (Intel Xeon).", "r²SCAN single point with band energies, 3 runs (cell with vacuum): from 4.8 min (24 atoms, 100 k-points, bands at 28 k-points) to 24 min (48 atoms, 48 k-points, bands at 17 k-points) on 16 vCPUs, summing to 44 min.", "Together these used 37 vCPU-hours.", "These runs were for 4 cuts of its faces together."]}}